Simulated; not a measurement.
{"formula": "ScCr(BO3)2", "space_group": "R-3", "property": "relaxed structure and formation energy", "method": {"name": "r²SCAN+U (U = 1 eV on Cr)", "program": "dft", "known_error": "On oxides and halides with a U in our tests, it missed measured formation enthalpies by 0.03 eV per atom and volumes by 1% on average. Its competing phases and elements may have used any of our builds. Put on one zero, their energies agreed within 0.13 meV per atom in nine of ten, but about one magnetic run in fifty ended in another state."}, "notes": ["A learned potential took the relaxation's first steps, and DFT finished it. No distortion of lower symmetry was looked for, except any that an order of spins or orbitals brings, so the crystal may be unstable against one.", "The hull is built from a list of measured and predicted phases of these elements, in the same method. Most of those were relaxed by a learned potential and then loosely by DFT, which in a few left the potential's cell as it was.", "The energies of the metals with a U, and of O₂, F₂ and Cl₂, each have a shift that is fitted to measured formation enthalpies.", "Our list of phases has no other structure of this formula, so none was compared.", "In our tests on oxides, the gap in r²SCAN with a U missed measured ones by 0.5 eV on average, and was about as often too wide as too narrow.", "r²SCAN+U can choose the wrong magnetic order, or give one to a crystal that really has none."], "caution": "Some of these results are doubtful; see the notes after them.", "values": {"formation_energy_eV_per_atom": -2.953, "energy_above_hull_meV_per_atom": 2, "band_gap_eV": 3.08, "gap_is_direct": false, "least_direct_gap_eV": 3.27, "density_g_per_cm3": 3.81, "volume_Å3_per_atom": 9.34, "magnetic_order": "ferromagnetic", "kind_of_order_is_decided_in_this_method": false, "net_moment_μB_per_formula_unit": 3.0, "dimensions_of_bonding": 3, "is_polar": false, "nearest_neighbours_Å": {"B–O": 1.38, "Cr–O": 2.0, "Sc–O": 2.13}, "neighbours": {"Sc": "6 O at 2.13 Å [ScO₆ octahedron]", "Cr": "6 O at 2.00 Å [CrO₆ octahedron]", "B": "3 O at 1.38 Å", "O": "1 B at 1.38 Å, 1 Cr at 2.00 Å and 1 Sc at 2.13 Å"}, "shortest_distances_of_other_pairs_Å": {"Sc–Cr": 3.66}, "lowest_mixture_of_other_formulas": [{"formula": "CrBO3", "space_group": "R-3c", "share_of_atoms": 0.5, "formation_energy_eV_per_atom": -2.55, "structure_is_from": "the Materials Project"}, {"formula": "ScBO3", "space_group": "R-3c", "share_of_atoms": 0.5, "formation_energy_eV_per_atom": -3.361, "structure_is_from": "the Materials Project"}], "energy_above_that_mixture_meV_per_atom": 2}, "structure": {"cell": {"a": 4.669, "c": 14.843}, "sites": [["Sc", "3a", 0, 0, 0], ["Cr", "3b", 0, 0, 0.5], ["B", "6c", 0, 0, 0.2447], ["O", "18f", 0.0118, 0.3005, 0.2465]], "relaxed_in": "r²SCAN+U (U = 1 eV on Cr)", "before_relaxation": {"source": "a calculated one, made by putting other elements into a structure from the Materials Project or the Crystallography Open Database and relaxing it with the learned potential PET-OMat", "space_group": "R-3", "cell": {"a": 4.723, "c": 15.011}, "sites": [["Sc", "3a", 0, 0, 0], ["Cr", "3b", 0, 0, 0.5], ["B", "6c", 0, 0, 0.2448], ["O", "18f", 0.0091, 0.298, 0.2468]]}}, "notes_on_the_results": {"notes": ["Another state ties with parallel spins, which are shown by convention.", "Through its 6 O, Sc shares corners with 6 Cr and 6 B. Through its 6 O, Cr shares corners with 6 Sc and 6 B. Through its 3 O, B shares corners with 3 Sc and 3 Cr.", "The formation energy is relative to hcp Sc (ferromagnetic in r²SCAN, unlike the real metal; the moments lower that metal by about 40 meV per Sc atom), Cr's fitted energy, α-rhombohedral B and O₂'s fitted energy.", "The magnetic order is undecided, since the lowest states are too close to rank with confidence.", "The gap depends on the order: in r²SCAN+U and on the same k-points, another state, with opposed spins and no net moment, has a gap that is 0.33 eV wider.", "Occupations of the d shells' natural orbitals, out of 1 for each spin, with U = 1 eV on Cr: Cr, majority 0.98 × 3, 0.29 × 2 and minority 0.23 × 2, 0.08, 0.06 × 2.", "The band gap is indirect, from the zone-boundary point k = (0.5, 0, 0.5) to the zone-boundary point k = (0, 0.5, 1). Both edges of the gap belong to the majority spin. The least direct gap within one spin lies at the zone-boundary point k = (0, 0.5, 1). Here k is in the reciprocal axes of the conventional cell."]}, "run_times": {"relaxation_and_ground_state": ["r²SCAN+U single point, 8 runs: from 6 s (10 atoms, 81 k-points, light settings) to 17 s (10 atoms, 448 k-points, spin-polarised) on 4 vCPUs (AMD EPYC), summing to 72 s.", "r²SCAN+U single point, 4 runs (spin-polarised): from 7 s (10 atoms, 8×8×8 k-mesh) to 11 s (20 atoms, 256 k-points) on 16 vCPUs (AMD EPYC), summing to 35 s.", "r²SCAN+U relaxation (10 atoms, 100 k-points, spin-polarised, 6 steps): 13 s on 4 vCPUs (AMD EPYC).", "r²SCAN+U single point with band energies, 3 runs (10 atoms, 8×8×8 k-mesh, spin-polarised): from 6 s (bands at 38 k-points) to 14 s (bands at 138 k-points) on 16 vCPUs (AMD EPYC), summing to 29 s.", "Together these used 23 vCPU-minutes."]}}